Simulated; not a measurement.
{"formula": "BaCa5Zn4", "space_group": "P4/mmm", "property": "relaxed structure and formation energy", "method": {"name": "r²SCAN", "program": "dft", "known_error": "On alloys and other crystals with few anions or none in our tests, it missed measured formation enthalpies by 0.05 eV per atom and volumes by 1.5% on average. Its competing phases and elements may have used any of our builds. Put on one zero, their energies agreed within 0.13 meV per atom in nine of ten, but about one magnetic run in fifty ended in another state."}, "notes": ["A learned potential took the relaxation's first steps, and DFT finished it. No distortion of lower symmetry was looked for, except any that an order of spins or orbitals brings, so the crystal may be unstable against one.", "The hull is built from a list of measured and predicted phases of these elements, in the same method. Most of those were relaxed by a learned potential and then loosely by DFT, which in a few left the potential's cell as it was.", "The states at the Fermi level are averaged over about 0.1 eV.", "A label such as Ca1 counts that element's sites, in the structure's order.", "The formation energy is relative to bcc Ba, fcc Ca and hcp Zn.", "Our list of phases has no other structure of this formula, so none was compared."], "values": {"formation_energy_eV_per_atom": -0.171, "energy_above_hull_meV_per_atom": 32, "cohesive_energy_eV_per_atom": 2.0, "band_gap_eV": 0.0, "states_at_fermi_level_per_eV_per_atom": 0.71, "unenhanced_sommerfeld_coefficient_mJ_per_K2_per_mol_of_atoms": 1.67, "density_g_per_cm3": 3.4, "volume_Å3_per_atom": 29.3, "magnetic_order": "none", "dimensions_of_bonding": 3, "is_polar": false, "nearest_neighbours_Å": {"Ca–Zn": 3.16, "Ba–Ba": 3.71}, "neighbours": {"Ba": "4 Ba at 3.71 Å and 8 Ca at 4.33 Å [distorted cuboctahedron]", "Ca1": "8 Zn at 3.18 Å and 6 Ca (2 at 3.60 and 4 at 3.71 Å)", "Ca2": "4 Zn at 3.16 Å, 5 Ca (1 at 3.58 and 4 at 3.71 Å) and 4 Ba at 4.33 Å", "Ca3": "8 Zn (4 at 3.19 and 4 at 3.20 Å) and 6 Ca (1 at 3.58, 1 at 3.60 and 4 at 3.71 Å)", "Zn1": "8 Ca (4 at 3.16 and 4 at 3.20 Å)", "Zn2": "8 Ca (4 at 3.18 and 4 at 3.19 Å)"}, "shortest_distances_of_other_pairs_Å": {"Zn–Zn": 3.57}, "lowest_mixture_of_other_formulas": [{"formula": "CaZn", "space_group": "Pnma", "share_of_atoms": 0.5, "formation_energy_eV_per_atom": -0.252, "structure_is_by_analogy": true}, {"formula": "Ca5Zn3", "space_group": "I4/mcm", "share_of_atoms": 0.4, "formation_energy_eV_per_atom": -0.191, "structure_is_from": "the Materials Project"}, {"formula": "Ba", "share_of_atoms": 0.1}], "energy_above_that_mixture_meV_per_atom": 32}, "structure": {"cell": {"a": 3.715, "c": 21.235}, "sites": [["Ba", "1a", 0, 0, 0], ["Ca", "1d", 0.5, 0.5, 0.5], ["Ca", "2h", 0.5, 0.5, 0.162], ["Ca", "2h", 0.5, 0.5, 0.3306], ["Zn", "2g", 0, 0, 0.2448], ["Zn", "2g", 0, 0, 0.416]], "relaxed_in": "r²SCAN", "before_relaxation": {"source": "a calculated one from the Alexandria database", "space_group": "P4/mmm", "cell": {"a": 3.763, "c": 20.937}, "sites": [["Ba", "1a", 0, 0, 0], ["Ca", "1d", 0.5, 0.5, 0.5], ["Ca", "2h", 0.5, 0.5, 0.1587], ["Ca", "2h", 0.5, 0.5, 0.3291], ["Zn", "2g", 0, 0, 0.2422], ["Zn", "2g", 0, 0, 0.4157]]}}, "notes_on_the_results": {"notes": ["The relaxed crystal is itself among the listed phases, one from Alexandria.", "No lower state came from starting with parallel spins."]}, "run_times": {"relaxation_and_ground_state": ["The learned potential PET-MAD, first guess at the structure, which DFT may not use (10 atoms): 12 s on 4 vCPUs (AMD EPYC).", "r²SCAN single point, 5 runs (10 atoms): from 13 s (128 k-points, light settings) to 28 s (128 k-points, spin-polarised, light settings) on 4 vCPUs (AMD EPYC), summing to 1.8 min.", "r²SCAN relaxation (10 atoms, 128 k-points, 4 steps): 11 s on 16 vCPUs (AMD EPYC).", "r²SCAN single point with band energies (10 atoms, 144 k-points, bands at 96 k-points): 11 s on 16 vCPUs (AMD EPYC).", "Together these used 14 vCPU-minutes."]}}